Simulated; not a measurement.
{"formula": "Ag2IrF6", "space_group": "P4_2/mnm", "property": "relaxed structure and formation energy", "method": {"name": "r²SCAN", "program": "Our DFT code, and our DFT code for spin–orbit coupling, in r²SCAN's locally collinear form", "known_error": "On oxides and halides in our tests, it missed measured formation enthalpies by 0.07 eV per atom and volumes by 1% on average. Its competing phases and elements may have used any of our builds. Put on one zero, their energies agreed within 0.13 meV per atom in nine of ten, but about one magnetic run in fifty ended in another state."}, "notes": ["A learned potential took the relaxation's first steps, and DFT finished it. No distortion of lower symmetry was looked for, except any that an order of spins or orbitals brings, so the crystal may be unstable against one.", "The values with spin–orbit coupling rest on a further run, with no atom moved and the spins started along c. All the others leave it out. In our tests on six compounds, our DFT code and VASP differed by 0.01 eV per atom on average in the coupling's effect on the formation energy.", "The hull is built from a list of measured and predicted phases of these elements, in the same method. Most of those were relaxed by a learned potential and then loosely by DFT, which in a few left the potential's cell as it was.", "In our tests the cohesive energies of 22 transition metals missed by 0.4 eV per atom on average, and a compound carries its elements' errors in proportion.", "A label such as F1 counts that element's sites, in the structure's order.", "The formation energy is relative to fcc Ag, fcc Ir and F₂ molecules.", "Our list of phases has no other structure of this formula, so none was compared.", "Its gap is called direct or indirect in the zone of the magnetic cell, which is twice as large as the crystal's primitive cell and folds its bands.", "The magnetic orders were compared without spin–orbit coupling, which is strong on Ir, and can change which is lowest.", "r²SCAN can choose the wrong magnetic order, or give one to a crystal that really has none."], "caution": "Some of these results are doubtful; see the notes after them.", "structure": {"cell": {"a": 5.146, "c": 10.644}, "sites": [["Ag", "4e", 0, 0, 0.3366], ["Ir", "2a", 0, 0, 0], ["F", "4f", 0.2659, 0.2659, 0], ["F", "8j", 0.3227, 0.3227, 0.3611]], "relaxed_in": "r²SCAN", "before_relaxation": {"source": "a calculated one from the Open Quantum Materials Database", "space_group": "P4_2/mnm", "cell": {"a": 5.005, "c": 10.59}, "sites": [["Ag", "4e", 0, 0, 0.3341], ["Ir", "2a", 0, 0, 0], ["F", "4f", 0.2769, 0.2769, 0], ["F", "8j", 0.3202, 0.3202, 0.3572]]}}, "values": {"formation_energy_eV_per_atom": -1.488, "energy_above_hull_meV_per_atom": 0, "cohesive_energy_eV_per_atom": 3.5, "band_gap_eV": 0.3, "gap_is_direct": false, "least_direct_gap_eV": 0.37, "density_g_per_cm3": 6.15, "volume_Å3_per_atom": 15.66, "magnetic_order": "antiferromagnetic", "kind_of_order_is_decided_in_this_method": false, "net_moment_μB_per_formula_unit": 0.0, "formation_energy_with_spin_orbit_eV_per_atom": -1.522, "band_gap_with_spin_orbit_eV": 0.53, "dimensions_of_bonding": 3, "is_polar": false, "nearest_neighbours_Å": {"Ir–F": 1.93, "Ag–F": 2.36}, "neighbours": {"Ag": "6 F (2 at 2.36, 2 at 2.43 and 2 at 2.47 Å) [AgF₆ octahedron, angles 63 to 104°]", "Ir": "6 F (2 at 1.93 and 4 at 1.96 Å) [IrF₆ octahedron, angles 82 to 98°]", "F1": "1 Ir at 1.93 Å and 2 Ag at 2.43 Å", "F2": "1 Ir at 1.96 Å and 2 Ag at 2.36 and 2.47 Å"}, "shortest_distances_of_other_pairs_Å": {"Ag–Ag": 3.48, "Ag–Ir": 3.58}, "lowest_mixture_of_other_formulas": [{"formula": "AgIrF5", "space_group": "C2/c", "share_of_atoms": 0.778, "formation_energy_eV_per_atom": -1.556, "structure_is_by_analogy": true}, {"formula": "AgF", "space_group": "P6_3/mmc", "share_of_atoms": 0.222, "formation_energy_eV_per_atom": -1.159, "structure_is_from": "our own calculations"}], "energy_above_that_mixture_meV_per_atom": -20}, "notes_on_the_results": {"notes": ["The lowest orders that were compared lie within 1 meV per magnetic atom of each other, so in this method the crystal would order only below about 10 K, if at all, unless other pairs of spins couple more strongly.", "Through its 6 F, Ag shares edges with 1 Ag and 1 Ir, and corners with 4 Ag (Ag–F–Ag 115°) and 4 Ir. Through its 6 F, Ir shares edges with 2 Ag, and corners with 8 Ag.", "The AgF in the mixture lies 20 meV per atom below a measured form, which is in space group Fm-3m (COD 9008598).", "The relaxed crystal is itself among the listed phases, one from OQMD.", "The magnetic order is undecided, since the lowest states are too close to rank with confidence.", "The gap depends on the order: in r²SCAN and on the same k-points, another state, with a net moment of 1.0 μB per formula unit, has a gap that is 0.11 eV narrower.", "Without a U, the gap in r²SCAN of a compound with moments on an open d shell can be several times too narrow.", "Spin–orbit coupling takes its largest spin moment from 0.49 to 0.08 μB.", "The two runs' gaps are 0.56 eV with the coupling and 0.33 eV without it, and the gap that is given adds that change to the ground state's own.", "With spin–orbit coupling, Ir's spin density can point many ways within each atom, and r²SCAN has no unique form for that. The run with it takes the locally collinear form, which follows the spin's direction at each point. The gap and Ir's spin can depend strongly on that choice, and on the code. The projected form, which is our DFT code's default and takes only the spin along one axis, tends to give narrower gaps, and the multicollinear form wider ones. None is known to be the most accurate. We haven't tested this form's energies or densities of states against another code."]}, "run_times": {"relaxation_and_ground_state": ["The learned potential PET-MAD, first guess at the structure, which DFT may not use (18 atoms): 19 s on 4 vCPUs (AMD EPYC).", "Our DFT code, r²SCAN single point, 5 runs (18 atoms): from 13 s (64 k-points, light settings) to 27 s (128 k-points, spin-polarised) on 4 vCPUs (AMD EPYC), summing to 1.7 min.", "Our DFT code, r²SCAN single point, 5 runs (36 atoms, spin-polarised): from 17 s (32 k-points, light settings) to 39 s (64 k-points) on 16 vCPUs (AMD EPYC), summing to 2.2 min.", "Our DFT code, r²SCAN relaxation (18 atoms, 64 k-points, spin-polarised, 6 steps): 13 s on 16 vCPUs (AMD EPYC).", "Our DFT code, r²SCAN single point with band energies, 2 runs (36 atoms, 64 k-points, spin-polarised): 59 s (bands at 15 k-points) and 1.9 min (bands at 64 k-points) on 16 vCPUs (AMD EPYC).", "Our DFT code, r²SCAN single point with band energies (36 atoms, 24 k-points, bands at 12 k-points, spin-polarised): 47 s on 16 vCPUs (Intel Xeon).", "Our DFT code, r²SCAN+SOC single point with band energies (36 atoms, 24 k-points, bands at 12 k-points, with a search for the band edges over many further k-points): 1.7 min on 16 vCPUs (Intel Xeon).", "Together these used 2.2 vCPU-hours."]}}